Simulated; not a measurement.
{"formula": "Ti3Cu3N", "space_group": "Fd-3m", "property": "relaxed structure and formation energy", "method": {"name": "r²SCAN", "program": "dft", "known_error": "On alloys and other crystals with few anions or none in our tests, it missed measured formation enthalpies by 0.05 eV per atom and volumes by 1.5% on average. Its competing phases and elements may have used any of our builds. Put on one zero, their energies agreed within 0.13 meV per atom in nine of ten, but about one magnetic run in fifty ended in another state."}, "notes": ["A learned potential took the relaxation's first steps, and DFT finished it. No distortion of lower symmetry was looked for, except any that an order of spins or orbitals brings, so the crystal may be unstable against one.", "The hull is built from a list of measured and predicted phases of these elements, in the same method. Most of those were relaxed by a learned potential and then loosely by DFT, which in a few left the potential's cell as it was.", "In our tests the cohesive energies of 22 transition metals missed by 0.4 eV per atom on average, and a compound carries its elements' errors in proportion.", "The states at the Fermi level are averaged over about 0.1 eV.", "A label such as Cu1 counts that element's sites, in the structure's order.", "The formation energy is relative to ω-Ti (lower in r²SCAN than its usual form), fcc Cu and N₂ molecules.", "Our list of phases has no other structure of this formula, so none was compared."], "caution": "Some of these results are doubtful; see the notes after them.", "structure": {"origin_choice": 2, "cell": {"a": 11.152}, "sites": [["Ti", "48f", 0.4384, 0.125, 0.125], ["Cu", "16c", 0, 0, 0], ["Cu", "32e", 0.2086, 0.2086, 0.2086], ["N", "16d", 0.5, 0.5, 0.5]], "relaxed_in": "r²SCAN", "before_relaxation": {"source": "a calculated one from the Alexandria database", "space_group": "Fd-3m", "origin_choice": 2, "cell": {"a": 11.229}, "sites": [["Ti", "48f", 0.4394, 0.125, 0.125], ["Cu", "16c", 0, 0, 0], ["Cu", "32e", 0.2091, 0.2091, 0.2091], ["N", "16d", 0.5, 0.5, 0.5]]}}, "values": {"formation_energy_eV_per_atom": -0.692, "energy_above_hull_meV_per_atom": 0, "cohesive_energy_eV_per_atom": 5.05, "band_gap_eV": 0.0, "states_at_fermi_level_per_eV_per_atom": 0.77, "unenhanced_sommerfeld_coefficient_mJ_per_K2_per_mol_of_atoms": 1.83, "density_g_per_cm3": 6.67, "volume_Å3_per_atom": 12.38, "magnetic_order": "ferromagnetic", "kind_of_order_is_decided_in_this_method": false, "net_moment_μB_per_formula_unit": 0.6, "dimensions_of_bonding": 3, "is_polar": false, "nearest_neighbours_Å": {"Ti–N": 2.09, "Cu–Cu": 2.42}, "neighbours": {"Ti": "2 N at 2.09 Å (142° apart), 6 Cu (2 at 2.63 and 4 at 2.88 Å) and 8 Ti (4 at 2.94 and 4 at 2.96 Å)", "Cu1": "6 Cu at 2.42 Å and 6 Ti at 2.88 Å [icosahedron]", "Cu2": "6 Cu (3 at 2.42 and 3 at 2.64 Å) and 6 Ti (3 at 2.63 and 3 at 2.88 Å)", "N": "6 Ti at 2.09 Å [NTi₆ octahedron]"}, "lowest_mixture_of_other_formulas": [{"formula": "Ti2N", "space_group": "P4_2/mnm", "share_of_atoms": 0.429, "formation_energy_eV_per_atom": -1.458, "structure_is_from": "the Materials Project"}, {"formula": "TiCu4", "space_group": "Pnma", "share_of_atoms": 0.357, "formation_energy_eV_per_atom": -0.091, "structure_is_from": "the Materials Project"}, {"formula": "TiCu2", "space_group": "Cmcm", "share_of_atoms": 0.214, "formation_energy_eV_per_atom": -0.129, "structure_is_from": "the Materials Project"}], "energy_above_that_mixture_meV_per_atom": -7}, "notes_on_the_results": {"notes": ["The magnetic order is undecided, since the lowest states are too close to rank with confidence. DFT often gives a metal weak moments that the real one lacks, so this one's may not be real."]}, "run_times": {"relaxation_and_ground_state": ["The learned potential PET-MAD, first guess at the structure, which DFT may not use (28 atoms): 10 s on 4 vCPUs (Intel Xeon).", "r²SCAN single point, 3 runs (28 atoms): from 22 s (5×5×5 k-mesh, light settings) to 54 s (3×3×3 k-mesh, spin-polarised) on 4 vCPUs (Intel Xeon), summing to 99 s.", "r²SCAN single point, 9 runs: from 8 s (28 atoms, 7×7×7 k-mesh) to 3.4 min (56 atoms, 64 k-points, spin-polarised, light settings) on 16 vCPUs, summing to 7.5 min.", "r²SCAN relaxation (28 atoms, 5×5×5 k-mesh, 6 steps): 19 s on 16 vCPUs (Intel Xeon).", "r²SCAN single point with band energies (28 atoms, 7×7×7 k-mesh, bands at 47 k-points, spin-polarised): 61 s on 16 vCPUs (Intel Xeon).", "Together these used 2.5 vCPU-hours."]}}